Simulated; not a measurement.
{"formula": "PrTeCl", "space_group": "P4/nmm", "property": "orbital make-up of the electronic states", "method": {"name": "r²SCAN+rVV10, with Löwdin's projections of the states", "program": "our DFT code", "known_error": "In our tests on 61 crystals, our DFT code and VASP agreed within 0.05 eV on a centre and 1 point on a share nine times in ten, but another choice of orbitals often changes a share by 10 to 60% of itself, and typically moves a centre by 0.1 eV, or by 0.3 for an early metal's d and 0.7 for a metal's p."}, "notes": ["Our DFT code projects the states on free atoms' orbitals, made orthogonal by Löwdin's method, and our own script averages over energy, so counts and shares are approximate.", "A shell's centre is the mean energy of the middle 80% of its filled states, over all its element's atoms, and its marks are the means around their 10% and 90% points. Its count includes its share of the bonds, so a formally empty shell has one too.", "Energies are from the valence-band top, and states are counted down to −17 eV. A shell may have gaps between its marks, so its centre is a mean and needn't be a level. Weight in a distant band can pull a mark far out, and the centre too.", "The shares of the highest filled and the lowest empty state are means over any states that are degenerate with them. Those within 0.3 eV can differ, since a flatter band nearby can outweigh that state.", "The rest of the states lies in shells that aren't named, such as most elements' outer s, or in no orbital, as between the atoms. Most metals' empty p shells aren't projected on, so their neighbours' counts and shares take in part of that weight.", "The d shell of Pr is wide enough to take in part of the neighbours' states, so its weight in the filled states can be too high.", "These states are calculated without spin–orbit coupling, which would split Te 5p.", "The remaining notes are on the crystal's structure and ground state.", "Pr is calculated as trivalent, with its 4f electrons held in the core, so their moment and levels are left out. Its PAW file is pslibrary's, regenerated with an added f projector that was set by agreement with VASP.", "With spin–orbit coupling a gap in r²SCAN+rVV10 is usually too narrow, so it needn't be nearer the real one than the gap without.", "The ground state's values with spin–orbit coupling are our DFT code's without it, plus the changes that VASP finds in r²SCAN, since our DFT code can't add it with our PAW files that hold 4f electrons in the core."], "caution": "The crystal's structure or ground state is in some doubt; see the notes after the results.", "values": {"filled_shells": {"Pr 5d": {"electrons_per_atom": 1.8, "centre_eV": null, "lower_mark_eV": null, "upper_mark_eV": -1.0}, "Te 5s": {"electrons_per_atom": 1.7, "centre_eV": -10.29, "lower_mark_eV": -10.7, "upper_mark_eV": -9.7}, "Te 5p": {"electrons_per_atom": 4.6, "centre_eV": -1.8, "lower_mark_eV": -3.3, "upper_mark_eV": -0.6}, "Cl 3p": {"electrons_per_atom": 5.4, "centre_eV": -4.53, "lower_mark_eV": -5.7, "upper_mark_eV": -2.8}}, "shares_within_0.3_eV_of_the_valence_band_top_percent": {"Te 5p": 83, "Pr 5d": 7, "Cl 3p": 5, "Te 5s": 1, "the rest": 4}, "shares_within_0.3_eV_of_the_conduction_band_bottom_percent": {"Pr 5d": 88, "Te 5p": 2, "the rest": 9}, "shares_of_the_highest_filled_state_percent": {"Te 5p": 93, "Cl 3p": 3, "Pr 5d": 2, "the rest": 2}, "shares_of_the_lowest_empty_state_percent": {"Pr 5d": 91, "the rest": 9}}, "structure": {"origin_choice": 2, "cell": {"a": 4.484, "c": 8.239}, "sites": [["Pr", "2c", 0.25, 0.25, 0.2397], ["Te", "2c", 0.25, 0.25, 0.6363], ["Cl", "2a", 0.75, 0.25, 0]], "relaxed_in": "r²SCAN+rVV10", "starting_structure": "a calculated one from the Materials Project"}, "ground_state": {"method": "r²SCAN+rVV10", "program": "our DFT code", "energy_above_hull_meV_per_atom": 0, "magnetic_order_without_4f_moments": "none"}, "notes_on_the_results": {"notes": ["Part of Pr 5d lies far down, among the s bands, which pull its lower mark down to −10.4 eV, and can pull its centre too, which comes out at −3.37 eV, so neither is given as a value.", "The remaining notes are on the crystal's structure and ground state.", "The ground state's band edges weren't searched for again with spin–orbit coupling, so its gap with that may be too wide.", "At its size, the gap in r²SCAN+rVV10 is typically 20 to 40% too narrow, by our tests, and can be under half the real one."]}, "run_times": {"this_property": ["Our DFT code, r²SCAN+rVV10 single point with density of states (6 atoms, 196 k-points, 1,183-point k-mesh for the density of states): 12 s on 16 vCPUs (AMD EPYC)."]}}